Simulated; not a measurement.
{"formula": "RbZr2(PO4)3", "space_group": "R-3c", "property": "lattice thermal conductivity", "of": {"temperature_K": 600}, "method": {"name": "the phonons' Boltzmann equation with three-phonon, four-phonon and isotope scattering, and wave-like tunnelling between branches, on forces from r²SCAN", "program": "The DFT code, phono3py 4.13 and FourPhonon 1.3, with our own scripts for the force constants", "known_error": "In our tests near 300 K, some in PBEsol, crystals that were too anharmonic for this method or had imaginary modes came out at 0.3 to 4 times the measured value."}, "notes": ["The crystal is taken as perfectly ordered, and any mixing of its elements on one kind of site, as in a solid solution, would usually lower the conductivity, and greatly if their masses differ widely.", "Wavevectors q are in the reciprocal axes of the conventional cell.", "The remaining notes are on the crystal's structure and ground state.", "The gap in r²SCAN is typically 20 to 30% too narrow, by our tests."], "caution": "Some of these results are doubtful; see the notes after them.", "values": {"conductivity_W_per_m_K": null}, "structure": {"cell": {"a": 8.707, "c": 24.529}, "sites": [["Rb", "6b", 0, 0, 0], ["Zr", "12c", 0, 0, 0.1511], ["P", "18e", 0.2848, 0, 0.25], ["O", "36f", 0.0262, 0.2017, 0.9004], ["O", "36f", 0.0548, 0.2143, 0.2009]], "relaxed_in": "r²SCAN", "starting_structure": "a calculated one from the Materials Cloud three-dimensional crystals database, as copied in the data set Massive Atomic Diversity"}, "ground_state": {"method": "r²SCAN", "program": "dft", "energy_above_hull_meV_per_atom": 0, "magnetic_order": "none"}, "notes_on_the_results": {"notes": ["The conductivity isn't settled, since the calculation gives its phonons a mean width of 12.0% of their frequencies, which is too wide for the method, whose limit is 8%. That width may be the method's error, since the crystal has stiff bonds, with phonons up to 1218 cm⁻¹, and where such bonds swing, as in a molecular ion, this method can overstate four-phonon scattering. Without four-phonon scattering, whose calculated rates are unsure once they are so high, the mean width would be 5.1%. The fitted force constants give no imaginary phonon.", "The solution itself came to 1.08 W/(m K), as a mean over directions. That and the figures below may be far off, and count as no values. In our tests, crystals that were too anharmonic mostly came out at 0.4 to 0.9 times their measured conductivities, but CuI at 4 times. The force constants were fitted to the forces in 40 randomly displaced supercells, with Born charges found by perturbation theory with r²SCAN.", "By direction, the solution came to 1.07 W/(m K) in the plane of a and b, and 1.09 along c.", "The heat capacity is 2.41 MJ/(m³ K). In displacements as large as classical thermal motion's, the cubic forces are 18% of the harmonic ones. The strongest bonds set that figure, which says little of a loosely held atom. Over all the modes, most of which carry little heat, the phonons' widths are on average 12.0% of their frequencies, and would be 5.1% without four-phonon scattering. Four-phonon collisions make 40% of the scattering of those that carry the heat.", "Half of the heat is carried by phonons below 123 cm⁻¹, and nine tenths below 360, in a spectrum that reaches 1218 and whose widest gap runs from 647 to 1003. Half is carried by free paths of over 0.75 nm, in modes that hold 3.7% of the heat capacity. Half is carried by phonons that are faster than 2.4 km/s, and half by those that live longer than 0.35 ps. These medians follow whichever modes still carry the heat, so more scattering can raise them.", "By frequency, in steps of 50 cm⁻¹ from zero, the shares of the heat are 23, 21, 12, 15, 11, 2, 5, 7 and 2%, with 4% above 450. By branch, counted from the lowest at each wavevector, the first 6 carry 11, 10, 2, 0, 4 and 7%, and the other 102 together 67%.", "These are the 8 modes with the largest shares of the heat on this mesh of 225 wavevectors, each with its number of equivalent wavevectors, its frequency, speed and lifetime, and their joint share: branch 1 at q = (1/5, 0, 0), ×6, 28 cm⁻¹, 2.7 km/s, 4.3 ps, 4.3%; branch 2 at q = (0, 1/5, 1/3), ×6, 33 cm⁻¹, 3.6 km/s, 2.5 ps, 3.5%; branch 1 at q = (0, 1/5, 1/3), ×6, 30 cm⁻¹, 2.3 km/s, 4.8 ps, 2.9%; branch 2 at q = (0, 0, 1/3), ×2, 21 cm⁻¹, 4.2 km/s, 6.5 ps, 2.3%; branch 1 at q = (0, 0, 1/3), ×2, 21 cm⁻¹, 4.2 km/s, 6.5 ps, 2.3%; branch 2 at q = (1/5, 0, 0), ×6, 40 cm⁻¹, 4.0 km/s, 0.85 ps, 1.8%; branch 2 at q = (1/5, 0, 1/3), ×6, 36 cm⁻¹, 3.4 km/s, 1.3 ps, 1.6%; branch 3 at q = (0, 0, 1/3), ×2, 34 cm⁻¹, 7.5 km/s, 1.2 ps, 1.4%. The modes nearest Γ also stand for the longer waves that the mesh misses, so their shares, and those of the lowest frequencies, depend on the mesh. The four-phonon rates are sampled at random, so the lifetime and share of a mode that is scattered mostly that way can be far off.", "It would be 29% higher without four-phonon scattering, the same with one isotope of each element, and the same by relaxation times. Tunnelling between modes gives 70% of it, or 0.76 W/(m K), which is left out of the shares of the heat above. Our own correction for the longest sound waves, which phono3py's mesh samples poorly, gives 2% of the conductivity. In grains of 100 nm, whose walls scatter every phonon, it is 1.07 W/(m K), or 99% as much. That includes 0.76 W/(m K) of tunnelling, which was calculated again with the walls' scattering added to the modes' widths. Of the heat in those grains, tunnelling aside, half is carried below 130 cm⁻¹ and nine tenths below 361, and the lowest three branches carry 21%. Tunnelling isn't calculated again for the mean values without four-phonon scattering and with one isotope of each element, but is held at 0.76 W/(m K).", "By the fitted force constants, the lowest optical mode at Γ is 44 cm⁻¹, moving the atoms mostly perpendicular to c, with 94% of its kinetic energy on Rb; and the lowest mode of the waves that double the cell, at q = (0, 1/2, 1), is 33 cm⁻¹, moving the atoms mostly perpendicular to c, with 87% of its kinetic energy on Rb and 11% on O. Under 40 cm⁻¹ the fit can be off by tens of cm⁻¹, and can hide a weak instability. A mode can be low because its atoms are heavy, so these shares needn't show which atom is held most loosely.", "At 600 K its phonons are strongly damped. Heat then also shifts their frequencies, which is left out, and can change the value by a third or more. The widths and the four-phonon share may be too high, and the conductivity too low, since the crystal has stiff bonds, with phonons up to 1218 cm⁻¹, and where such bonds swing, as in a molecular ion, this method can overstate four-phonon scattering.", "A separate calculation of its harmonic spectrum, by frozen waves, found no imaginary mode at its own wavevectors."]}, "run_times": {"this_property": ["Drawing of randomly displaced supercells: 3 s on 4 vCPUs (AMD EPYC).", "r²SCAN single point, 44 runs: from 7 s (108 atoms, 2 k-points) to 34 s (180 atoms, 4 k-points) on 16 vCPUs, summing to 14 min.", "r²SCAN DFPT permittivity and Born charges with their ground state (36 atoms, 25 k-points, further k-points of its own for the field's response): 22 s on 16 vCPUs (AMD EPYC).", "phono3py and FourPhonon, phonon Boltzmann transport with three-phonon scattering and randomly sampled four-phonon processes, after a fit of force constants to given forces (36 atoms, 225 three-phonon q-points): 7.9 min on 16 vCPUs (Intel Xeon).", "Together these used 5.9 vCPU-hours."]}}